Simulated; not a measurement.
{"formula": "Fr3Li2F5", "space_group": "Fmm2", "property": "refractive index and optical absorption", "method": {"name": "r²SCAN by independent particles, moved to HSE06's gap, without excitons, local fields, phonons or spin–orbit coupling", "program": "dft", "known_error": "In our tests on 54 crystals with direct gaps over 1.2 eV, it missed the refractive index measured below the gap by 3% on average, while Abbe numbers were about a quarter too high, and absorption near the edge was often only half the measured."}, "notes": ["The onsets rest on HSE06's gap, which is too narrow in such halides, and leave out excitons, which lower a real edge and so take back part of that error. In our tests on five, that gap lay from 1.5 eV under the measured edge of absorption to 0.3 above it.", "The remaining notes are on the crystal's structure and ground state.", "Nearly all the compounds of Fr from which the hull is built are copies of like elements' compounds, so a missing competing phase is likelier than usual.", "The gap of a halide in r²SCAN is typically 25 to 35% too narrow, by our tests.", "With spin–orbit coupling a gap in r²SCAN is usually too narrow, so it needn't be nearer the real one than the gap without."], "caution": "Some of these results are doubtful; see the notes after them.", "structure": {"cell": {"a": 5.99, "b": 22.682, "c": 6.06}, "sites": [["Fr", "4a", 0, 0, 0], ["Fr", "8c", 0, 0.1373, 0.4961], ["Li", "8c", 0, 0.2214, 0.0239], ["F", "4a", 0, 0, 0.5012], ["F", "8b", 0.25, 0.25, 0.1885], ["F", "8c", 0, 0.1408, 0.9945]], "relaxed_in": "r²SCAN", "starting_structure": "a guess, made by putting other elements into another crystal's structure, with its cell estimated from like compounds, by learned potentials and a fit to DFT's volumes"}, "values": {"refractive_index_at_long_wavelengths": 1.56, "electronic_permittivity": 2.45, "refractive_index_at_589_nm": 1.58, "refractive_index_at_589_nm_by_polarisation": {"along a": 1.57, "along b": 1.58, "along c": 1.58}, "birefringence_at_long_wavelengths": 0.002, "birefringence_at_589_nm": 0.002, "abbe_number": 74, "onset_of_direct_absorption_at_1_per_μm_eV": 7.26, "onset_above_band_gap_eV": 0.46, "onset_of_direct_absorption_at_10_per_μm_eV": 8.55, "direct_absorption_at_589_nm_per_μm": 0, "efficiency_of_an_ideal_solar_cell_0.5_μm_thick_by_direct_absorption_percent": 0.0}, "ground_state": {"method": "r²SCAN", "program": "dft", "energy_above_hull_meV_per_atom": 56, "magnetic_order": "none"}, "notes_on_the_results": {"notes": ["Every transition is moved up by 1.06 eV, which makes the least direct gap 7.06 eV, as in HSE06. The band gap in HSE06 is 6.80 eV, and without phonons nothing is absorbed between the two.", "The transition across r²SCAN's least direct gap, at Γ, is weak: its Kane energy 2|p|²/m is 0.07 eV, as a mean over polarisations (0.21 along a, 0.00 along b and 0.00 along c). The first transition at that point whose mean Kane energy is 1 eV or more lies 0.16 eV higher.", "The polarisations' onsets lie close together: their spread, from where one reaches 1 per μm to where all do, is 0.06 eV.", "Up to 14 eV, the mean ε₂, smoothed by 0.1 eV, has a peak of 4.7 at 12.7 eV.", "Spin–orbit coupling, which is left out, narrows the least direct gap by 0.36 eV, and may move the onsets by as much."]}, "run_times": {"this_property": ["HSE06 single point with band energies (10 atoms, 25 k-points, bands at 4 k-points): 20 s on 16 vCPUs (Intel Xeon).", "r²SCAN single point with independent-particle optics, 2 runs (10 atoms, 96 k-points): 25 s (1 k-point for the optics, 26 empty bands) and 4.9 min (43 empty bands, k·p interpolation between the k-points) on 4 vCPUs (Intel Xeon).", "Together these used 27 vCPU-minutes."]}}